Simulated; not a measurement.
{"formula": "Sr2NbMoO6", "space_group": "C2/m", "property": "surface energy and band edges", "of": {"face": "(1 1 -1)", "terminations": ["Sr2O2, with O at 1.78 Å beneath it as cut", "O, with NbMoO2 at 0.24 Å beneath it as cut"]}, "method": {"name": "r²SCAN+U (U = 2.7 eV on Mo) on a slab, with HSE06 for the band edges that are marked so", "program": "dft", "known_error": "Magnets with a gap are untested, and on ten faces of other crystals ionisation energies were on average 0.8 eV too low in r²SCAN and 0.4 eV off in HSE06, and up to 1.7 and 1.1 too low. No slab in those tests had a U."}, "notes": ["The slab was started in the crystal's magnetic order, and no other was tried at the face.", "The band edges are the crystal's own, and leave out the face's states in the gap, which either side may hold.", "The moments are sizes, for each element's outermost atoms, however deep those lie. Each is within a sphere whose radius is about 0.4 of its atom's shortest bond, so a change in that bond at the face changes the value by that alone.", "The cut breaks 21.6 Sr–O (2.53 to 3.10 Å), 3.1 Mo–O (2.09 Å) and 3.1 Nb–O (1.99 Å) bonds per nm², for the two new faces together.", "The slab's two sides differ, so its energy and stress are their means, and any pair of numbers is in the order of the terminations.", "With a U, the d or f electrons at a face may have several states, and no other was sought.", "The slab is bare and stoichiometric. A learned potential (PET-OMat) chose its cut and starting positions, from which r²SCAN+U relaxed it, with its middle held. A reconstruction may have been missed.", "The remaining notes are on the crystal's structure and ground state.", "A non-collinear magnetic order, of which none was calculated, may be lower.", "The gap in r²SCAN+U may be too narrow, but a U on Mo or W can also open a gap in a crystal that is really a metal.", "r²SCAN+U can choose the wrong magnetic order, or give one to a crystal that really has none."], "caution": "Some of these results are doubtful; see the notes after them.", "values": {"mean_surface_energy_J_per_m2": 1.31, "ionisation_energy_eV": [2.45, 4.02], "electron_affinity_eV": [0.84, 2.41], "ionisation_energy_hse06_eV": [2.21, 3.86], "electron_affinity_hse06_eV": [0.76, 2.41], "filled_surface_states_above_valence_top_eV": 0.51, "empty_surface_states_below_conduction_bottom_eV": 0.14, "mean_tensile_surface_stress_averaged_over_directions_N_per_m": 1.1, "outer_atoms_move_out_from_slab_middle_A": [{"O": 0.03, "Sr": -0.16}, {"O": -0.08}], "moment_within_spheres_of_topmost_atoms_μB": [{"Mo": 1.62}, {"Mo": 1.56}], "their_moment_within_spheres_in_the_crystal_μB": [{"Mo": 1.63}, {"Mo": 1.63}]}, "structure": {"cell": {"a": 9.859, "b": 5.691, "c": 5.743, "beta": 125.45}, "sites": [["Sr", "4i", 0.25, 0, 0.7558], ["Nb", "2a", 0, 0, 0], ["Mo", "2d", 0, 0.5, 0.5], ["O", "4i", 0.2423, 0, 0.3087], ["O", "8j", 0.0356, 0.2443, 0.7937]], "relaxed_in": "r²SCAN+U (U = 2.7 eV on Mo)", "starting_structure": "a calculated one, made by putting other elements into a structure from the Materials Project or the Crystallography Open Database and relaxing it with the learned potential PET-OMat", "slab": {"atoms": 60, "thickness_A": 24.3, "surface_cell": {"a": 5.69, "b": 5.7, "gamma": 89.7}}}, "ground_state": {"method": "r²SCAN+U", "program": "dft", "energy_above_hull_meV_per_atom": 0, "magnetic_order": "antiferromagnetic"}, "notes_on_the_results": {"notes": ["The lowest of the face's empty states lies only 0.98 eV under the lower of the two vacuum levels. If it's on that side, it may reach well outside the face.", "The remaining notes are on the crystal's structure and ground state.", "The lowest calculated mixture of competing phases rests on the fitted energy of Mo, with which that metal's compounds are usually off by 0.1 eV for each of its atoms, and seldom by over 0.3. Alloys and other metal-rich compounds of Mo are left out in r²SCAN+U, and one of them might lower the mixture.", "In its magnetic order, a distortion shifts atoms by up to 0.04 Å, which is averaged out in the structure that is given."]}, "run_times": {"this_property": ["The learned potential PET-OMat, first guess at the structure, which DFT may not use (20 atoms): 11 s on 4 vCPUs (AMD EPYC).", "The learned potential PET-OMat, screening and relaxations of candidate slabs, 4 runs: from 60 s (at most 96 atoms, 1 face) to 12 min (at most 200 atoms, 3 faces) on 16 vCPUs, summing to 19 min.", "r²SCAN+U single point, 19 runs (spin-polarised): from 10 s (20 atoms, 54 k-points) to 8.0 min (100 atoms, 12 k-points, cell with vacuum) on 16 vCPUs, summing to 38 min.", "r²SCAN+U single point (100 atoms, 60 k-points, spin-polarised, cell with vacuum): 10 min on 32 vCPUs (AMD EPYC).", "r²SCAN+U relaxation in a fixed cell, 6 runs (spin-polarised, cell with vacuum): from 56 s (40 atoms, 9 k-points, 6 steps) to 3.9 min (100 atoms, 6 k-points, 11 steps) on 16 vCPUs (AMD EPYC), summing to 11 min.", "r²SCAN+U single point with band energies, 4 runs (spin-polarised): from 9 s (20 atoms, 36 k-points, bands at 1 k-point) to 9.2 min (100 atoms, 12 k-points, bands at 22 k-points, cell with vacuum) on 16 vCPUs, summing to 19 min.", "HSE06 single point with band energies (20 atoms, 36 k-points, bands at 3 k-points, spin-polarised): 39 s on 16 vCPUs (AMD EPYC).", "PBEsol+U single point (20 atoms, 12 k-points, spin-polarised): 8 s on 4 vCPUs (AMD EPYC).", "HSE06 single point (20 atoms, 36 k-points, spin-polarised): 3.5 min on 16 vCPUs (AMD EPYC).", "HSE06 single point, 3 runs (spin-polarised, cell with vacuum): from 2.9 min (60 atoms, 4 k-points) to 5.1 min (60 atoms, 6 k-points) on 16 vCPUs, summing to 11 min.", "Together these used 33 vCPU-hours.", "These runs were for 5 cuts of its faces together."]}}